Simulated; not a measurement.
{"property": "capture of carriers at a defect's level", "host": "monoclinic HfO₂", "formula": "HfO2", "space_group": "P2_1/c", "defect": "Sc on a site of Hf next to W on a site of Hf", "symbol": "Sc_Hf–W_Hf", "level": "(-1/-2)", "series": ["Capture at the levels of Sc_Hf–W_Hf in monoclinic HfO₂", "Capture at the (-1/-2) level of Sc_Hf in monoclinic HfO₂, alone and with a neighbouring defect", "Capture at the (-1/-2) level of W_Hf in monoclinic HfO₂, alone and with a neighbouring defect"], "method": "Every value is calculated by DFT, and not measured, in our plane-wave PAW DFT code. Each is under its method's name: the screened hybrid HSE06; DD-r²SCAN, which is r²SCAN with a share of 1/ε∞ = 0.22 of unscreened exact exchange; the middle-range hybrid HISS; or plain r²SCAN, whose gap is too narrow. The cell has 144 sites, on r²SCAN's lattice, with one mean-value k-point and smooth cutoffs centred on 510 eV (HSE06 and HISS) and 540 eV (DD-r²SCAN and r²SCAN). Each charge's start came from a search of many sites, shapes and spins in r²SCAN and HSE06, on an earlier build. HSE06 relaxed those starts. To find two states that a downhill path joins, one charge's structure is then given the other charge and relaxed. Each method relaxed both states at those spins, and followed each along the line through the minima, with closed shells kept unpolarised. Lower electronic states were searched for at both minima's structures, and not at the other points. The points take a looser SCF tolerance than the default, which moved a test's energy by under 0.2 meV. Where the carrier leaves its orbital on the defect, the difference of the two curves is extended as a straight line. Levels have Kumagai and Oba's correction (Phys. Rev. B 89, 195205), and count from that method's own band edges. The ions beyond the cell are added, as a second vibration that a point charge displaces, to the relaxation energies, Huang–Rhys factors, light, barriers and cross-sections. Cross-sections follow Alkauskas, Yan and Van de Walle (Phys. Rev. B 90, 075202), on each method's anharmonic curves. All take HSE06's electron–phonon coupling with the bands within 26 meV of the edge, uncorrected for the cell's charge, and a point charge's Sommerfeld factor at HSE06's harmonic mean mass. That analysis is by our own code. There is no spin–orbit coupling, dispersion term, vibrational entropy or narrowing of the gap by vibrations.", "lab_check": {"result": "This kind missed most of the marks that were set before it was compared with measurements. Only its levels passed. The figures are HSE06's, mostly for Si, Ge and GaN, and no gate oxide or silicon nitride was checked.", "levels": "Passed in HSE06 and DD-r²SCAN, and missed in the other two. 55 of 57 were found, and missed by 0.13 eV on average (10% of the gap), and by up to 0.67. DD-r²SCAN's missed by 0.13, HISS's by 0.18 and r²SCAN's by 0.28. Differences within a host missed by 0.14 eV, which is 90% of their mean size, though those over 0.2 eV had the right sign in 93% of pairs. The only three in oxides (Ga₂O₃ and ZnO) were all about 0.4 eV too shallow (34 to 71% of their depth). HSE06's gaps of GaN and AlN are 8% too narrow, and the other hybrids' 5 to 16% too wide. Oxides' gaps may be further off.", "relaxation_energies": "Missed. 20 were too large by 0.17 eV on average (53% of the measured mean), as an offset and not a factor, and the other hybrids' were larger still. In GaN about 0.07 eV of that comes from how the measured ones are defined. Changes within a host were good to 28%, and those over 0.1 eV had the right sign in 96% of pairs. Ten phonon energies were 37% too low, largely as they leave out the ions beyond the cell.", "light": "Missed. All 16 energies were too low, by 0.45 eV on average (17%; DD-r²SCAN's missed by 12% and HISS's by 11%) and by up to 1.3 in ZnO, though changes over 0.2 eV within a host all had the right sign. Ten widths in GaN were within 11% on average, but their order was unreliable.", "cross_sections": "Missed badly. 30 of 44 got a value. The 16 that release under three times their relaxation energy were off by a median factor of 10, and by up to 10⁵. The other 14 were off by a median factor of about 6,000, and by up to 10¹⁰ or more, nearly all too low, as were all 7 at attractive centres.", "barriers": "Missed. The cross-sections' own had a value for only 11, which missed by 0.02 eV on average, or as much as their size. Of the 16 classical barriers on the curves, 8 were under 0.1 eV, and the rest were 0.12 to 2.3 eV. So a high barrier or a small cross-section here doesn't show that the real capture is slow."}, "known_error": "A random sample, of 69 levels of 25 defects, was repeated in HSE06 in a cell about twice as large, at one k-point. In gaps over 2 eV the levels moved by 0.3% of the gap on average, the relaxation energies by 1.5% of their mean and the barriers by 5% of theirs. In narrower gaps those were 1.3%, 7% and 27%, the last mostly in a few cases. Cross-sections typically moved under twofold, but at worst by over 10⁵ (in Ge). By the later, fuller set of those repeats, about one in nine distances between the minima, and one in seven Huang–Rhys factors, moved by 10% or more. Searching 26 crossings in all coordinates changed their barriers by about 20% of their mean, and lowered 5 by over 0.1 eV. In a small cell, VASP's HSE06 repeated 172 sums of the two relaxation energies to 0.3% of their mean in the wider gaps, and to 0.5% in the narrower. In one more it ended in another electronic state, and was 55% higher. A barrier that rests on an extended curve is rough. Searching 61 defects again, with three times the random moves, found a lower state at 7 of their 183 stable charges (4%).", "definitions": "Q is the mass-weighted distance along the straight line from the higher charge's minimum (x = 0) to the lower's (x = 1). A charge's relaxation energy is its energy at the other's structure above its own minimum. Its phonon energy is from the cell's curvature along Q about that minimum, and its Huang–Rhys factor counts the phonons in its relaxation. A barrier on the curves is the least classical energy at which the two states meet, with the carrier at its band's edge. Tunnelling or a crossing off the line can make a real activation energy far lower, and a repulsive centre's field adds to it. Marcus's is (released − λ)²/4λ, for the mean relaxation energy λ, where the two are within twofold. A capture is inverted if it releases more than the final charge's relaxation energy. Light's energies are vertical ones, between the level and that band's edge. They're given where they lie in the gap and both charges keep the carrier on the defect, and don't show that it glows. A width is at half height, for a Gaussian. It takes one vibration along the line for all those in the cell, and so is narrower than they would give wherever soft and stiff ones both take part. A cross-section is for direct capture by many phonons alone, into one final structure, and is the coefficient over √(3kT/m), with the density-of-states mass. It leaves out capture through excited or hydrogen-like states, other vibrations, Auger capture and light, so a real one can be far larger. The carrier is taken to be in its band, though many oxides trap holes by themselves. A host's atom between the sites, with an empty site beside it, has sometimes just swung aside by about 1 Å, with its bonds whole. A small v is a vacancy.", "notes_with_values_in_HSE06_unless_they_name_another_method": ["In this host HSE06 traps a hole with no defect, about 0.11 eV from its band's edge. So a defect binds one only by as much as its level is deeper than that.", "Some of these results are doubtful; see the notes after them."], "band_gap_eV": {"HSE06": 5.72, "DD-r²SCAN": 6.58, "HISS": 6.58, "r²SCAN": 4.59}, "level_above_valence_band_eV": {"HSE06": 5.08, "DD-r²SCAN": 5.45, "HISS": 5.65, "r²SCAN": 4.36}, "distance_between_the_minima_u½Å": {"HSE06": 3.78, "DD-r²SCAN": 3.77, "HISS": 3.71, "r²SCAN": 3.74}, "longest_move_of_an_atom_Å": {"HSE06": 0.33, "DD-r²SCAN": 0.33, "HISS": 0.33, "r²SCAN": 0.31}, "part_of_each_relaxation_energy_from_ions_beyond_the_cell_eV": 0.28, "states": [{"charge": -1, "net_spin_μB": 2, "structure_in_HSE06": "One Sc lies on a 7-fold site of Hf, with 7 O at 2.06 to 2.31 Å. One W lies on a 7-fold site of Hf, with 7 O at 2.02 to 2.19 Å. Those two atoms are 3.98 Å apart.", "relaxation_energy_eV": {"HSE06": 1.41, "DD-r²SCAN": 1.44, "HISS": 1.48, "r²SCAN": 1.32}, "phonon_energy_meV": {"HSE06": 32, "DD-r²SCAN": 33, "HISS": 34, "r²SCAN": 31}, "Huang_Rhys_factor": {"HSE06": 38.0, "DD-r²SCAN": 39.0, "HISS": 39.0, "r²SCAN": 37.0}}, {"charge": -2, "net_spin_μB": 3, "structure_in_HSE06": "One Sc lies on a 7-fold site of Hf, with 7 O at 2.05 to 2.33 Å. One W lies on a 7-fold site of Hf, with 7 O at 2.03 to 2.72 Å. Those two atoms are 3.83 Å apart.", "relaxation_is_a_rough_one_from_an_extended_curve_in": "HSE06 and r²SCAN", "relaxation_energy_eV": {"HSE06": 1.4, "DD-r²SCAN": 1.46, "HISS": 1.54, "r²SCAN": 1.21}, "phonon_energy_meV": {"HSE06": 25, "DD-r²SCAN": 26, "HISS": 27, "r²SCAN": 23}, "Huang_Rhys_factor": {"HSE06": 48.0, "DD-r²SCAN": 49.0, "HISS": 51.0, "r²SCAN": 43.0}}], "electron_capture": {"reaction": "Sc_Hf–W_Hf(-1) + e⁻ → Sc_Hf–W_Hf(-2)", "centre": "repulsive", "energy_released_eV": {"HSE06": 0.64, "DD-r²SCAN": 1.13, "HISS": 0.93, "r²SCAN": 0.23}, "barrier_rests_on_an_extended_curve_in": "r²SCAN", "barrier_on_the_curves_eV": {"DD-r²SCAN": 0.02, "HISS": 0.07}, "Marcus's_barrier_eV": {"HSE06": 0.1, "DD-r²SCAN": 0.02, "HISS": 0.06, "r²SCAN": 0.21}, "absorbed_light_that_frees_the_carrier_eV": {"HSE06": 2.05, "DD-r²SCAN": 2.57, "HISS": 2.4, "r²SCAN": 1.55}, "doubts_on_the_cross_section": "The coupling along the line is very weak, as it is where symmetry forbids it, so other vibrations, or a band just past the edge, may carry the capture.", "direct_multiphonon_cross_section_at_300_K_cm²": {"HSE06": 6.1e-22, "DD-r²SCAN": 2.2e-20, "HISS": 3.4e-21, "r²SCAN": 7.7e-24}, "its_range_among_the_hybrids_in_decades": 1.6, "in_HSE06": {"coupling_eV_per_u½Å": 0.0004, "coupling_taken_at": "Sc_Hf–W_Hf(-2)", "Sommerfeld_factor_at_300_K": 0.009, "coefficient_at_300_K_cm³_per_s": 5.7e-15, "cross_section_cm²": {"150 K": 2.2e-23, "450 K": 2.9e-21}, "its_activation_energy_near_300_K_eV": 0.11}}, "hole_capture": {"reaction": "Sc_Hf–W_Hf(-2) + h⁺ → Sc_Hf–W_Hf(-1)", "centre": "attractive", "energy_released_eV": {"HSE06": 5.08, "DD-r²SCAN": 5.45, "HISS": 5.65, "r²SCAN": 4.36}, "barrier_rests_on_an_extended_curve_in": "HSE06, DD-r²SCAN, HISS and r²SCAN", "barrier_on_the_curves_eV": {"HSE06": "over 2.5", "DD-r²SCAN": "over 2.5", "HISS": "over 2.5", "r²SCAN": "over 2.5"}, "Marcus's_barrier_eV": {"HSE06": 2.41, "DD-r²SCAN": "over 2.5", "HISS": "over 2.5", "r²SCAN": 1.9}, "emitted_light_eV": {"HSE06": 3.67, "DD-r²SCAN": 4.01, "HISS": 4.17, "r²SCAN": 3.04}, "its_width_at_0_K_eV": {"HSE06": 0.5, "DD-r²SCAN": 0.5, "HISS": 0.51, "r²SCAN": 0.49}, "doubts_on_the_cross_section": "In HSE06 the capture releases over three times its relaxation energy, where one vibration gives far too little, and other routes usually take over. An attractive centre often captures much faster through its hydrogen-like states.", "direct_multiphonon_cross_section_at_300_K_cm²": {"HSE06": "under 1e-24", "DD-r²SCAN": "under 1e-24", "HISS": "under 1e-24", "r²SCAN": "under 1e-24"}, "in_HSE06": {"coupling_eV_per_u½Å": 0.0068, "coupling_taken_at": "Sc_Hf–W_Hf(-2)", "Sommerfeld_factor_at_300_K": 30.0}}, "agreement_between_methods": {"the_level_lies": {"in the gap's upper half": "HSE06, DD-r²SCAN, HISS and r²SCAN"}, "the_lower_barrier_on_the_curves_is": {"the electron's": "HSE06, DD-r²SCAN, HISS and r²SCAN"}, "the_electron's_capture_is": {"not inverted": "HSE06, DD-r²SCAN, HISS and r²SCAN"}, "the_hole's_capture_is": {"inverted": "HSE06, DD-r²SCAN, HISS and r²SCAN"}, "range_of_λ_among_the_hybrids_as_percent_of_its_mean": 7}, "atoms_in_HSE06": {"orbital_that_takes_the_carrier": "By Löwdin's projections at x = 0.5 and one k-point, which can make like atoms differ, it has 70% on W1 (mostly d) and 6% on O10 (mostly p), and 2% on the half of the atoms that is furthest from the defect.", "bonds_and_near_distances_that_change_most_Å_from_-1_to_-2": ["O10–W1 2.189 → 2.724", "Hf1–O10 2.241 → 2.132", "Hf2–O10 2.178 → 2.085", "O8–W1 2.142 → 2.225", "Hf3–O10 2.155 → 2.072", "O6–W1 2.131 → 2.211"], "columns": "atom | place at x = 0, in Å from the defect's middle | move to x = 1, in Å | moments at x = 0 and 1, in μB | Bader charges likewise", "nearest_atoms": ["Sc1 | -0.18 1.50 1.29 | -0.01 0.01 0.00 | 0.01 0.01 | 2.18 2.17", "W1 | 0.18 -1.50 -1.29 | 0.09 0.10 0.16 | 1.53 2.29 | 2.50 2.05", "O1 | 1.88 -0.44 -1.07 | 0.16 0.02 0.01 | 0.04 0.08 | -1.32 -1.33", "O2 | 0.95 -2.18 0.48 | 0.07 -0.04 0.12 | 0.03 0.07 | -1.32 -1.34", "O3 | 1.52 0.40 1.58 | 0.00 0.01 0.00 | 0.00 0.00 | -1.35 -1.36", "O4 | 0.97 3.04 0.55 | 0.00 -0.02 -0.01 | 0.00 0.00 | -1.36 -1.36", "O5 | 1.39 -3.00 -2.05 | -0.04 0.01 0.01 | 0.06 0.06 | -1.32 -1.35", "O6 | -1.36 -2.62 -0.35 | -0.03 0.00 0.01 | 0.04 0.06 | -1.37 -1.40", "O7 | 0.54 2.18 3.19 | 0.00 0.00 0.01 | 0.00 0.00 | -1.35 -1.36", "O8 | -0.40 -0.04 -2.75 | -0.04 -0.03 -0.02 | 0.05 0.05 | -1.38 -1.40", "O9 | -0.85 0.01 -0.17 | -0.04 0.07 0.04 | 0.04 0.06 | -1.37 -1.39", "O10 | -0.90 -2.51 -2.90 | -0.16 -0.18 -0.23 | 0.03 0.05 | -1.38 -1.38", "O11 | -1.80 2.64 2.29 | 0.00 -0.01 -0.01 | 0.00 0.00 | -1.41 -1.42", "O12 | -1.32 -0.07 2.49 | -0.01 -0.01 0.01 | 0.00 0.00 | -1.41 -1.41", "Hf1 | -2.00 -4.10 -1.75 | 0.02 0.03 -0.02 | 0.01 0.02 | 2.77 2.77", "Hf2 | 0.65 -3.65 -3.92 | -0.03 0.02 0.00 | 0.02 0.02 | 2.77 2.76", "Hf3 | -1.56 -1.07 -4.36 | -0.01 -0.04 0.00 | 0.01 0.01 | 2.77 2.76"]}, "curves_in_HSE06": {"columns": "x | Q in u½Å | the cell's energy in eV above its own minimum, of Sc_Hf–W_Hf(-1) | of Sc_Hf–W_Hf(-2). Brackets mark a point that the curve leaves out, as one charge's electrons are changing their state there or before it, and a dash one that wasn't obtained.", "points": ["-0.90 | -3.40 | 2.668 | (3.590)", "-0.72 | -2.71 | 1.457 | (2.391)", "-0.52 | -1.95 | 0.648 | (1.592)", "-0.31 | -1.19 | 0.208 | (1.163)", "0.00 | 0.00 | 0.000 | (0.967)", "0.25 | 0.95 | 0.096 | 0.617", "0.50 | 1.89 | 0.339 | 0.272", "0.75 | 2.84 | 0.689 | 0.067", "1.00 | 3.78 | 1.124 | 0.000", "1.36 | 5.14 | 1.882 | 0.134", "1.76 | 6.67 | (2.740) | 0.591", "2.18 | 8.26 | – | 1.391", "2.63 | 9.96 | – | 2.592"]}, "host_crystal": {"primitive_cell_Å": ["5.1136 0.0000 -0.0068", "0.0000 5.1816 0.0000", "-0.8647 0.0000 5.2237"], "supercell_matrix": [[-1, 2, -1], [1, 2, 1], [2, -1, -1]], "nearest_image_Å": 12.4, "means_over_directions_in_r²SCAN": {"optical_permittivity": 4.55, "static_permittivity": 17.6, "mean_longitudinal_optical_phonon_meV": 83}, "masses_of_one_band_and_valley_in_HSE06": {"electron": {"density_of_states": 1.6, "harmonic_mean": 1.3}, "hole": {"density_of_states": 3.1, "harmonic_mean": 2.7}}}, "notes_on_the_results": {"notes_with_values_in_HSE06_unless_they_name_another_method": ["This Sc_Hf–W_Hf(-1) lies 0.05 eV above the lowest that was found at that charge. The level between the two charges' lowest states is at 5.12 eV from the valence band's edge.", "At the other charge's structure Sc_Hf–W_Hf(-2) has a lower electronic state than the one whose values are given: by 0.13 eV in DD-r²SCAN (net spin 1 μB) and 0.20 eV in HISS (net spin 1 μB).", "In the search for starts this pair at -2 lay above its separated parts at every Fermi level, so there it isn't bound, and would last only while they can't move."]}, "run_times": ["HSE06 relaxation and search for lower electronic states in our DFT code, 3 runs (144 atoms): 30 to 51 s each on one H100.", "HSE06 in our DFT code: both charges' relaxations, the points of both curves, and the searches for lower electronic states (144 atoms): 343 s on one H100.", "HSE06 relaxation of the perfect supercell, and band edges in the primitive cell, in our DFT code (144 atoms): 19 s on one H200.", "HSE06 electron–phonon couplings with the band edges in our DFT code (144 atoms): 116 s on one H100.", "DD-r²SCAN in our DFT code: both charges' relaxations, the points of both curves, and the searches for lower electronic states (144 atoms): 445 s on one H100.", "DD-r²SCAN relaxation of the perfect supercell, and band edges in the primitive cell, in our DFT code (144 atoms): 17 s on one H200.", "HISS in our DFT code: both charges' relaxations, the points of both curves, and the searches for lower electronic states (144 atoms): 477 s on one H100.", "HISS relaxation of the perfect supercell, and band edges in the primitive cell, in our DFT code (144 atoms): 49 s on one H200.", "r²SCAN in our DFT code: both charges' relaxations, the points of both curves, and the searches for lower electronic states (144 atoms): 1,649 s on 32 vCPUs (AMD EPYC 9755).", "r²SCAN relaxation of the perfect supercell, and band edges in the primitive cell, in our DFT code (144 atoms): 20 s on 32 vCPUs (AMD EPYC)."]}